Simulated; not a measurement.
{"what": "The passage of one Na atom through monolayer h-BN with no defect, at 4% biaxial tension.", "series": ["Metals through monolayer h-BN with no defect, at 4% biaxial tension (the metal changes)", "Na through monolayer h-BN with no defect, under biaxial tension (the strain changes)"], "method": "Plane-wave PAW DFT in our DFT code, with a smooth cutoff about 510 eV, Gaussian smearing of 0.01 eV, a dipole correction and a search for lower electronic states at each minimum and top. Structures, and every value that names no other method, are from r²SCAN+rVV10 on Γ alone, at its own lattice constant. The values of HSE06+rVV10, rev-vdW-DF2, RPBE are single points at those structures, and not their own minima or saddles. HSE06's rVV10 has our DFT code's own fitted damping. RPBE has no dispersion. The periodic cell is neutral, with one guest, and the sheet free-standing, with no substrate, metal film or field. Energies are static, with no zero-point or thermal terms, and with collinear spin and no spin–orbit coupling.", "search": "The learned potential PET-MAD-S 1.6 proposed the structures: it dropped the atom on up to ten spots of each face (or of one, where they're alike) and put it at 16 random places in the sheet, all within 2.3 Å of the cell's middle, and relaxed 10 ways through, of which 2 had their minima relaxed in DFT. The minima and tops given here were then relaxed in r²SCAN+rVV10, with every atom free and the cell fixed, the tops by a climbing elastic band. The atom was also dropped on any of the usual sites that those lacked in r²SCAN+rVV10 itself. The path is the lowest over all those hops, which may be joined through copies by symmetry. Hops that looked far lower than the highest weren't climbed. No path was tried on which the atom stays behind in place of one of the sheet's, so a lower route may exist.", "lab_check": "The barriers are unchecked, as we found no measured one for a metal's passage through a known opening. Against related measurements, mostly on supported sheets or bulk crystals, r²SCAN+rVV10 missed two of our marks. Taking a top under the free atom's energy plus 0.3 eV as passable, it gave 4 of 5 reported outcomes (3 of them inferred with DFT's help), but not the only one that was blocked, Au at bilayer silica. For K on graphene it gave a binding 46% (0.46 eV) stronger, and a height just over 7% lower, than those on graphite, against marks of 25% and 7%. It met our marks on 6 bond lengths in graphene's holes (1.2% off on average; 4 are EXAFS fits of N-doped carbon powders) and on adatoms' sites and magnetism (5 of 6 right, but not Co's site).", "known_errors": "The search can miss a lower path or minimum. A second one, with other random starts and twice the effort, moved 5 of 58 random cases' barriers by over 0.1 eV: one down by 0.4 eV (53%), and four up by 8 to 14%. Another learned potential led DFT to a barrier over 0.1 eV lower in 2 of 27 (by 4 to 5%), and to such a deeper minimum in 1 of 28 (by 7% of its binding). Cells about twice as large moved 10 barriers by 0.05 eV on average (1.5% of their mean, but 45% of the smallest), and their binding energies by up to 7%, though the cases that depend most on the k-mesh weren't among them. In 4 cases VASP, on the same structures, differed by up to 0.02 eV in the barrier (at most 8%) and up to 0.13 eV in the binding energy (29% of that one).", "definitions": "A minimum counts if the guest has pulled none of the sheet's atoms from its place, or else only where no other was found. A landing is the lowest such one that an atom dropped from that side relaxed into, which can lie within the sheet, or at which the proposed paths stopped at over 0.5 Å from the middle on that side, if the way from there has the same top. A barrier is the path's top over that landing, so it leaves out the energy to get away again afterwards. The binding energy is the free atom's and the empty sheet's, less that of the deepest minimum that counts, which needn't lie on the path. A height is over the sheet's middle plane, as that lies about the atom. The solid metal is bcc Na.", "empty_sheet": {"cell": "B36N36", "unstrained_lattice_constant_A": 2.499, "faces_are_alike": true, "widest_straight_channel_radius_to_the_nuclei_A": 1.5, "buckling_A": 0.0, "cell_moment_muB": {"r²SCAN+rVV10": 0.0, "HSE06+rVV10": 0.0, "rev-vdW-DF2": 0.0, "RPBE": 0.0}, "highest_filled_and_lowest_empty_level_from_the_upper_vacuum_eV": {"r²SCAN+rVV10": [-6.19, -1.14], "HSE06+rVV10": [-6.73, -1.08]}}, "free_atom_moment_muB": {"r²SCAN+rVV10": 1.0, "HSE06+rVV10": 1.0, "rev-vdW-DF2": 1.0, "RPBE": 1.0}, "energies": {"barrier_from_above_eV": {"r²SCAN+rVV10": 8.15, "HSE06+rVV10": 8.39, "rev-vdW-DF2": 8.4, "RPBE": 8.41}, "binding_energy_eV": {"r²SCAN+rVV10": 0.14, "HSE06+rVV10": 0.14, "rev-vdW-DF2": 0.15, "RPBE": -0.02}, "top_over_the_free_atom_eV": {"r²SCAN+rVV10": 8.01, "HSE06+rVV10": 8.26, "rev-vdW-DF2": 8.25, "RPBE": 8.43}, "deepest_minimum_over_the_solid_metal_eV": {"r²SCAN+rVV10": 0.99}, "top_over_the_solid_metal_eV": {"r²SCAN+rVV10": 9.14}}, "agreement": {"barrier_from_above": "The 4 functionals span 0.26 eV (3% of r²SCAN+rVV10's value), and agree on the sign.", "binding_energy": "The 4 functionals span 0.17 eV (121% of r²SCAN+rVV10's value), and differ in sign.", "top_over_the_free_atom": "The 4 functionals span 0.42 eV (5% of r²SCAN+rVV10's value), and agree on the sign."}, "rates": {"about": "log₁₀ of the passages a second of an atom at the upper landing, by Arrhenius's law with an assumed, and not calculated, attempt frequency of 10¹³ per second. It leaves out getting away on the far side, and the atom's leaving by easier ways.", "at_100_C": {"r²SCAN+rVV10": -97.1, "HSE06+rVV10": -100.3, "rev-vdW-DF2": -100.5, "RPBE": -100.6, "spread_in_decades": 3.5}, "at_400_C": {"r²SCAN+rVV10": -48.0, "HSE06+rVV10": -49.8, "rev-vdW-DF2": -49.9, "RPBE": -50.0, "spread_in_decades": 1.9}}, "landing_from_above": {"height_A": 3.57, "nearest_neighbours_A": {"N": [3.58], "B": [3.87, 3.87, 3.89]}, "guest_hirshfeld_moment_muB": 0.83, "guest_bader_charge_e": 0.11, "largest_move_of_a_sheet_atom_A": 0.01, "cell_moment_muB": {"r²SCAN+rVV10": 1.0, "HSE06+rVV10": 1.0, "rev-vdW-DF2": 1.0, "RPBE": 1.0}, "highest_filled_and_lowest_empty_level_from_the_upper_vacuum_eV": {"r²SCAN+rVV10": [-3.09, -1.9], "HSE06+rVV10": [-3.19, -1.85]}}, "top_of_the_path": {"height_A": 0.12, "nearest_neighbours_A": {"N": [2.04, 2.19, 2.43], "B": [2.19, 2.2, 2.43]}, "guest_hirshfeld_moment_muB": 0.11, "guest_bader_charge_e": 0.82, "sheet_bonds_opened": ["B–N from 1.50 to 3.58 Å", "B–N from 1.50 to 3.52 Å"], "largest_move_of_a_sheet_atom_A": 1.95, "cell_moment_muB": {"r²SCAN+rVV10": 1.0, "HSE06+rVV10": 1.0, "rev-vdW-DF2": 1.0, "RPBE": 1.0}, "highest_filled_and_lowest_empty_level_from_the_upper_vacuum_eV": {"r²SCAN+rVV10": [-4.61, -2.19], "HSE06+rVV10": [-5.11, -2.03]}, "energy_of_bending_the_sheet_alone_eV": 10.38}, "path": {"about": "From above to below, in r²SCAN+rVV10. Energies count from the landing from above, and the images' include the smearing's entropy.", "steps": [{"minimum_eV": 0.0, "height_A": 3.57, "nearest_neighbours_A": {"N": [3.58], "B": [3.87, 3.87, 3.89]}}, {"hop": "climbed", "top_eV": 8.15, "images_height_A": [3.57, 3.11, 2.0, 1.53, 0.12, -1.77, -2.55, -3.51, -3.57], "images_eV": [0.0, 0.02, 2.68, 6.21, 8.15, 5.46, 0.3, 0.0, 0.0], "images_cell_moment_muB": [1.0, 1.0, 1.0, 1.0, 1.0, 1.0, 1.0, 1.0, 1.0]}, {"minimum_eV": 0.0, "height_A": -3.57, "nearest_neighbours_A": {"N": [3.58], "B": [3.87, 3.87, 3.89]}}], "higher_paths_tops_eV": [8.61]}, "structures": {"about": "Cartesian positions in Å, from r²SCAN+rVV10, of the guest and of 24 of the sheet's atoms about its way.", "cell": [[15.596, 0.0, 0.0], [-7.798, 13.507, 0.0], [0.0, 0.0, 14.0]], "empty": ["B 0.00 1.50 0.00", "N 1.30 0.75 0.00", "B -1.30 3.75 0.00", "N 0.00 3.00 0.00", "B 2.60 -3.00 0.00", "B 1.30 -0.75 0.00", "N 2.60 -1.50 0.00", "B 2.60 1.50 0.00", "N 3.90 0.75 0.00", "B 1.30 3.75 0.00", "N 2.60 3.00 0.00", "B 3.90 -0.75 0.00", "N -3.90 0.75 0.00", "B -2.60 -3.00 0.00", "N -1.30 -3.75 0.00", "B -3.90 -0.75 0.00", "N -2.60 -1.50 0.00", "B -2.60 1.50 0.00", "N -1.30 0.75 0.00", "N -2.60 3.00 0.00", "B 0.00 -3.00 0.00", "N 1.30 -3.75 0.00", "B -1.30 -0.75 0.00", "N 0.00 -1.50 0.00"], "landing_from_above": ["Na 0.03 -1.52 3.57", "B 0.00 1.50 0.00", "N 1.30 0.75 0.00", "B -1.30 3.75 0.00", "N 0.00 3.00 0.00", "B 2.60 -3.00 0.00", "B 1.30 -0.75 -0.01", "N 2.60 -1.50 0.00", "B 2.60 1.50 0.00", "N 3.90 0.75 0.00", "B 1.30 3.75 0.00", "N 2.60 3.00 0.00", "B 3.90 -0.75 0.00", "N -3.90 0.75 0.00", "B -2.60 -3.00 0.00", "N -1.30 -3.75 0.00", "B -3.90 -0.75 0.00", "N -2.60 -1.50 0.00", "B -2.60 1.50 0.00", "N -1.30 0.75 0.00", "N -2.60 3.00 0.00", "B 0.00 -3.00 -0.01", "N 1.30 -3.75 0.00", "B -1.30 -0.75 -0.01", "N 0.00 -1.50 -0.01"], "top_of_the_path": ["Na 0.39 -0.59 0.37", "B 0.03 1.69 -0.41", "N 1.28 1.05 -0.45", "B -1.33 3.84 -0.17", "N -0.04 3.15 -0.23", "B 2.69 -3.19 0.16", "B 1.70 -1.94 1.48", "N 2.77 -1.72 0.65", "B 2.52 1.61 -0.15", "N 3.85 0.75 0.09", "B 1.29 3.85 -0.14", "N 2.60 3.12 -0.08", "B 3.93 -0.74 0.26", "N -3.96 0.81 -0.13", "B -2.58 -2.96 0.05", "N -1.27 -3.74 0.24", "B -3.99 -0.69 -0.08", "N -2.70 -1.44 -0.14", "B -2.67 1.60 -0.21", "N -1.40 0.88 -0.38", "N -2.64 3.08 -0.16", "B 0.11 -3.28 0.68", "N 1.38 -3.90 0.10", "B -1.63 -0.55 -0.51", "N 0.46 -2.31 1.72"]}, "run_times": ["relaxation with r²SCAN+rVV10 in our DFT code (2 atoms): 4 s on 8 vCPUs (AMD EPYC).", "starting structures, relaxed by the learned potential PET-MAD-S 1.6 (72 atoms): 56 s on 4 vCPUs (AMD EPYC).", "r²SCAN+rVV10 relaxations in our DFT code, with searches for lower electronic states, 7 runs (72 to 73 atoms): 21 to 178 s each on 16 vCPUs (AMD EPYC, Intel Xeon).", "a search for resting places and paths, by the learned potential PET-MAD-S 1.6 (73 atoms): 353 s on 8 vCPUs (Intel Xeon).", "r²SCAN+rVV10 climbing elastic band in our DFT code, with a search for lower electronic states at its top, 2 runs (73 atoms): 459 to 575 s each on 16 vCPUs (AMD EPYC).", "single points in our DFT code, with searches for lower electronic states, by r²SCAN+rVV10, rev-vdW-DF2, RPBE, 4 runs (1 to 73 atoms): 56 to 131 s each on 16 vCPUs (AMD EPYC, Intel Xeon).", "HSE06+rVV10 single point in our DFT code, started from r²SCAN+rVV10's, with searches for lower electronic states, 2 runs (73 atoms): 17 to 21 s each on one H100.", "single points in our DFT code, with searches for lower electronic states, by r²SCAN+rVV10 (72 atoms): 116 s on 16 vCPUs (Intel Xeon).", "HSE06+rVV10 single point in our DFT code, started from r²SCAN+rVV10's, with searches for lower electronic states, 2 runs (1 to 72 atoms): 15 to 23 s each on one H200.", "r²SCAN+rVV10 relaxation of the solid metal in our DFT code (1 atoms): 18 s on 8 vCPUs (AMD EPYC)."]}